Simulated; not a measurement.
{"formula": "Sr2AsI", "space_group": "R-3m", "property": "effective masses", "method": {"name": "r²SCAN+rVV10 without spin–orbit coupling or phonons, as the bare bands' conductivity masses, averaged over each edge's carriers at 300 K", "program": "The DFT code and BoltzTraP2 26.3.1", "known_error": "In our tests against HSE06 with spin–orbit coupling, r²SCAN's mean masses were 8% off for the electrons of 12 semiconductors and 13% off for the holes of nine, which were mostly too light."}, "notes": ["A carrier's mass is the harmonic mean over directions.", "The distance to the next band is the least at one k-point, among the states within 0.1 eV of the edge.", "Spin–orbit coupling on its heavy atoms can change the masses markedly.", "Spin–orbit coupling splits a degenerate valence top, and can make the holes' density-of-states mass lighter.", "Coordinates of k are in the reciprocal axes of the conventional cell.", "The remaining notes are on the crystal's structure and ground state.", "The gap in r²SCAN+rVV10 is typically 20 to 30% too narrow, by our tests."], "structure": {"cell": {"a": 4.588, "c": 23.304}, "sites": [["Sr", "6c", 0, 0, 0.2667], ["As", "3a", 0, 0, 0], ["I", "3b", 0, 0, 0.5]], "relaxed_in": "r²SCAN+rVV10", "starting_structure": "a calculated one, made by putting other elements into a structure from the Materials Project or the Crystallography Open Database and relaxing it with the learned potential PET-OMat"}, "values": {"electron_mass_mₑ": 0.42, "electron_masses_by_direction_mₑ": {"in the ab plane": 0.42, "along c": 0.43}, "electron_density_of_states_mass_mₑ": 1.0, "effective_density_of_conduction_states_at_300_K_per_cm3": 2.6e+19, "conduction_bottom_at": "zone-boundary point k = (0, 0.5, 1)", "distance_to_the_next_conduction_band_eV": 1.43, "hole_mass_mₑ": 2.6, "hole_masses_by_direction_mₑ": {"in the ab plane": 2.3, "along c": 3.4}, "hole_density_of_states_mass_mₑ": 4.0, "effective_density_of_valence_states_at_300_K_per_cm3": 2e+20, "valence_top_at": "Γ", "distance_to_the_next_valence_band_eV": 0.0}, "ground_state": {"method": "r²SCAN+rVV10", "program": "dft", "energy_above_hull_meV_per_atom": 0, "magnetic_order": "none"}, "notes_on_the_results": {"notes": ["Two bands meet at the valence top, to within 5 meV."]}, "run_times": {"this_property": ["r²SCAN+rVV10 single point with band energies, 4 runs (4 atoms, 64 k-points): from 6 s (bands at 48 k-points) to 16 s (bands at 279 k-points) on 4 vCPUs (AMD EPYC), summing to 49 s.", "r²SCAN+rVV10 single point with band energies, 2 runs (4 atoms, 64 k-points, bands at 320 k-points): 7 to 8 s each on 16 vCPUs (AMD EPYC).", "BoltzTraP2, band interpolation and Boltzmann transport (4 atoms, 3 bands, 735 irreducible k-points): 29 s on 4 vCPUs (AMD EPYC).", "Together these used 9.2 vCPU-minutes."]}}